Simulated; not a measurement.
{"film": "Ir", "face": "Ir(111)", "precursor": "Ir(cod)Cp", "co_reactants": ["chd"], "abbreviations": {"cod": "1,5-cyclooctadiene, C8H12", "chd": "1,3-cyclohexadiene, C6H8", "CpH": "cyclopentadiene, C5H6", "Cp": "cyclopentadienyl, C5H5", "C6H6": "benzene, C6H6"}, "about": "A calculated cycle of thermal atomic layer deposition (ALD), in growth on one face of the film itself, so it says nothing of nucleation on another material. Its values are calculated, and use a measurement only where they say so. The precursor and the process may never have been tried, and volatility wasn't calculated. * marks an adsorbed species, (g) a gas and (s) a solid. Formulas show which atoms are joined, and no multiple bonds.", "caveat": "In rev-vdW-DF2's tests of this slab with Cl, CO and an adatom, a finer k-mesh than the energies' moved an energy of adsorption by up to 0.02 eV (1.0%), a wider cell (where the site was the same) by 0.05 eV (2.3%), and more held layers by 0.06 eV (2.9%), where the percentages are of those energies' mean size.", "series": ["Thermal ALD on Ir(111) with chd, in which the metal's precursor changes", "Thermal ALD on Ir(111) from Ir(cod)Cp, in which the co-reactant changes", "Thermal ALD from Ir(cod)Cp and chd, in which the film or its face changes"], "conditions": "Ir(cod)Cp at 10 Pa for 2 s, then chd at 100 Pa for 10 s, each followed by 5 s in vacuum.", "method": {"slab": "The slab was cut from the crystal at rev-vdW-DF2's lattice (a = 3.859 Å), and is 11.1 Å thick, with its lowest 67% of atoms held.", "dft": "Plane-wave PAW DFT in our DFT code. Each adsorbed fragment and each step was calculated alone on a slab about 11 to 14 Å wide. Learned potentials proposed poses and paths, and rev-vdW-DF2 gave the structures and the adsorbates' harmonic vibrations. r²SCAN+rVV10, optB88-vdW and RPBE are single points on those. optB88-vdW is close kin to rev-vdW-DF2, so their agreement shows little. RPBE has no dispersion, and can leave a molecule unbound on those structures, which acts as a false barrier to its landing, so its kinetics means little for bulky precursors.", "network": "The steps were listed by rule: the loss of each ligand, the scissions of small fragments, chosen transfers of H and of ligands, and the ways to volatile products. A step outside that list may be faster. A metal complex or silane that any of our cycles doses is taken only in the pose in which it lands, even where a step makes it on the face. Some have a form that is lower by 0.2 to about 2 eV, so such a step can be far too slow. A larger ligand breaks down only by the one or two routes that a rough search with the learned potential PET-MAD found easiest, and takes H in one order. That choice matters: for one Ru precursor, adding other cycles' carbon fragments cut the growth 7 to 600 times, and the precursor's own deposition thousands of times.", "rates": "Harmonic transition-state theory, on the adsorbates' own modes less a saddle's lowest, with those under 50 cm⁻¹ raised to that, and ideal gases with their full entropy. There's no tunnelling, and equivalent paths count once. Diffusion and a molecule's landing in its adsorbed state are assumed to have no barrier. An atom joins or leaves a solid, with no barrier, as a bare adatom. On a flat face a lone one usually lies well above the solid, so the last ligand may leave more easily at a real step or island. A metal atom can also do so with one of the face's O, as at a kink, and in a further run with one halogen. Either can give etching, which may or may not be real. Where DFT's layers of a compound film's own elements, or of Al or Zn, gather into islands, atoms also pass straight between those and the solids, which can speed etching as well as growth, though a step's values are a lone adatom's. Other atoms first have to leave theirs.", "simulation": "Our own mean-field rate equations, with 15 sites a nm² and nothing fitted to measurements, ran from the clean face for up to 100 cycles. Residues can go on building up for thousands, so even a growth that isn't marked as still changing may later fall, or stop. By-products never return, one with a metal, Si or B but no C or H leaves no faster than its vapour pressure in that functional allows (where it isn't also a reactant, and the calculated solids and 100 Pa of O2 can make it up; RPBE's is often many powers of ten above the others', and can give false etching), and the face keeps its structure. In a cycle, residues stay on top and block the face, and a solid that their chemical potentials favour is only noted. The precursor was also run by itself, on the steps that all its cycles on this face share, and once more with its metal's carbides, nitrides, oxides and phosphides free to grow and one atomic layer of the film within reach. Any carbon of its own can also become graphite, with no barrier, in a third such run, and in no other. In those three its own O, and its N except on a nitride, are crowded as its other fragments are. No other solid has a surface of its own, so the model can miss the growth of an oxide that ends a real window. The cycles ended sooner only where they repeated exactly, or were very slow to integrate. Any others are marked as still changing if their deposit varied by over 5% plus 0.005 atoms a nm² in the last 30, unless they swing. A swing's mean can depend on the time steps. Bare foreign adatoms that are under 1e-20 a site name no solid, unless the face also holds islands of them, or bare carbon chains.", "crowding": "A fragment's binding weakens as in DFT's layers of it, or of one with the same two or more atoms other than H, and steeply beyond the densest, which a small cell can make too sharp for a large ligand. Any other, and NH3, is raised by the layer's spreading pressure times its van der Waals footprint, and if it's volatile by at most its binding. Any attraction in DFT's layers is left out, unless single atoms gather into islands. A gas with a calculated vapour pressure counts as volatile above 1e-4 Pa, a sharp switch that can itself start or stop the growth. Only this cycle's own layers lend their curves, so another cycle on this face may crowd the same fragment differently. A molecule that may lie on top of the layer takes almost no room, so one that evaporates slowly can pile up past a layer. A metal complex's saddle is raised as its reactants are, and any other by the mean of its two sides. There are no hydrogen bonds between unlike species, so NH3 and H2O are hindered too much. In 5678 of our rev-vdW-DF2 calculations of a fragment or a saddle in a layer of another, made after this rule was chosen, the mean rise was 0.52 eV, and 0.80 eV by this rule, whose mean error was 0.50 eV (77% of the rises' mean size). 40% of those layers were of O, CO, Cl or F, and 75% on pure metals. A full layer can jam, since a step's products need their whole size in it, which can give a false lack of growth. Growth can be very sensitive to those sizes: making one residue 7% smaller cut one cycle's a hundredfold, and giving fragments that differ only in H their own sizes, in place of one, moved some onsets by over 200 K, in several functionals alike. The model also assumes that H crowds only H, that bare metal atoms crowd only each other, that a co-reactant's own O, N, halogen, Si, B, Al or Zn species crowd only each other (but for O beside a halide or oxide precursor), and that all the rest crowd each other. In DFT's layers those groups do crowd each other. The assumption stands in for a real layer's defects and for reactions on top of it, so the groups' amounts can add up to more than a real face holds. One further run has a single group. Where a layer was calculated in two cells, and its lone fragment binds more strongly in the wider one than in the narrower, that gain is left out, as is any smaller repulsion."}, "checks_against_measurements": ["This model missed our pass mark against published processes (70% of each outcome right, and temperatures within 50 K, better than guessing their median and 75% in order). So did an earlier version, whose cases guided its changes. It ran at its own doses, on flat faces, and is fitted to no case, but wasn't built blind to any. Growth counted, self-limited or not, at any temperature that the paper tried, unless one foreign solid stayed favoured. The figures are rev-vdW-DF2's. Its new cases are too few for a pass. Of 6 processes that grew the metal, it grew it in 3, but all of those are just old cases with one more dose. In 6 that grew an oxide or a nitride, it grew no metal, but nothing else either. For 7 precursors, its temperatures of decomposition were a mean 219 K from the published ones (42% of the absolute temperature; +162 K with its sign), or 120 K (23%; +40 K) if their carbon can become graphite, against 85 K for guessing their median. Many of the published ones are only upper bounds, and one is disputed. On the old cases, which are no test of the changes, it grew the metal in 19 of the 24 that did (RPBE in 4, and rev-vdW-DF2 in 2 if every adsorbate crowds every other), and wrongly in 3 of the 11 that didn't. It was off by 78 K (16%; +58 K) in 18 lowest reported temperatures of growth, against 47 K for guessing, and by 267 K (50%; +255 K) in 8 of decomposition, or 126 K (24%; +37 K) with graphite, against 86 K. Temperatures outside 50 to 650 °C count as those ends, and without graphite 9 of the 15 precursors didn't decompose below 650 °C. Most of the processes that grew the metal burn the ligands of Ru, Rh or Ir, and none confirms the model's growth from a chloride, or of a silicide or an aluminide.", "Against the tabulated enthalpies of 26 whole reactions of 12 precursors (halides, carbonyls and RuO₄), for each molecule of precursor, the mean absolute error was 1.57 eV (47% of the mean size) in rev-vdW-DF2, 1.59 (47%) in r²SCAN+rVV10, 1.94 (57%) in optB88-vdW and 1.76 (52%) in RPBE. Every one was too far uphill in every method, so the methods' spread doesn't show this error. VASP repeated three of them in all but RPBE, and was a further 0.05 to 0.36 eV uphill (2% to 13% of the error). In rev-vdW-DF2, 93 differences between them of over 0.3 eV (5.1 on average) were 15% off, and 95% had the right sign. So rev-vdW-DF2 missed our pass mark (0.5 eV and 15%). For 3 that burn two precursors' ligands, the mean absolute error was 5.53 eV (8.9% of the mean size) in rev-vdW-DF2, 4.46 (7.1%) in r²SCAN+rVV10, 5.67 (9.1%) in optB88-vdW and 4.88 (7.8%) in RPBE. So rev-vdW-DF2 missed our pass mark (the same).", "Against 15 barriers of small molecules on Ru, Rh, Ir and NiAl, derived from measurements (three are those of functionals that match molecular beams, one of them RPBE), the mean absolute error was 0.41 eV (46% of the mean size) in rev-vdW-DF2, 0.50 (55%) in r²SCAN+rVV10, 0.35 (39%) in optB88-vdW and 0.16 (18%) in RPBE. On average rev-vdW-DF2 put the 7 from the gas 0.56 eV (77%) too low, the 5 splittings on the surface 0.29 eV (31%) too low and the 3 recombinations 0.28 eV (22%) too high. In rev-vdW-DF2, 29 differences between them of over 0.2 eV (0.87 on average) were 58% off, and 86% had the right sign. So rev-vdW-DF2 missed our pass mark (0.2 eV and 25%, with differences under 50% off and 85% right in sign). RPBE met it. Trends between faces are barely tested. No measured case had a halogen, a precursor or a large ligand, or was on Mo or a silicide.", "Against 9 binding energies of H, O and small molecules on Ru, Rh and Ir, derived from measurements, the mean absolute error was 0.33 eV (29% of the mean size) in rev-vdW-DF2, 0.49 (43%) in r²SCAN+rVV10, 0.33 (29%) in optB88-vdW and 0.29 (25%) in RPBE. In rev-vdW-DF2, all of them were too strong. RPBE's error is mostly that of NH₃ and two alkanes, which it binds too weakly or not at all. In rev-vdW-DF2, 7 differences between them of over 0.2 eV (0.61 on average) were 25% off, and 100% had the right sign. So rev-vdW-DF2 missed our pass mark (0.2 eV and 25%, with differences under 50% off and 85% right in sign). Trends between faces are barely tested. No measured case had a halogen, a precursor or a large ligand, or was on Mo or a compound."], "this_network": {"fragments": 78, "steps": {"with a saddle": 95, "with no saddle on their lowest proposed path": 1, "with an estimated top": 3}, "layers": 9}, "how_steps_are_given": "Each functional's list is the reaction energy and the barrier (electronic, in eV), and log10 of the rate constant per second at 200, 300 and 400 °C. All are for the bare face, and count from reactants that lie apart, so crowding changes them. A rate is the constant times each reactant's coverage, and a landing's is for one site at its dose's pressure. The bonds and the prefactor are rev-vdW-DF2's, and the prefactor goes with the electronic barrier at 300 °C. The lists of fastest steps rank only scissions, chosen transfers and desorption, and not additions or most other reverse steps, which may be faster.", "cycle": {"simulation": "rev-vdW-DF2's at 400 °C", "outcome": "no growth of Ir, with solid C favoured", "route": "A closed route for one unit of film, which doesn't run at any useful rate. It's pieced together from the commonest steps in any of that simulation's cycles, with a preference for taking up a co-reactant and for ordinary by-products.", "net": {"reaction": "Ir(cod)Cp(g) + 2 chd(g) → Ir(s) + 3 C6H6(g) + 7/2 C2H2(g) + 4 H2(g)", "electronic energy, and free energy at 200, 300 and 400 °C with each gas at 1 bar, in eV": {"rev-vdW-DF2": [7.41, 1.0, -0.1, -1.21], "r²SCAN+rVV10": [8.15, 1.73, 0.64, -0.47], "optB88-vdW": [7.01, 0.59, -0.5, -1.61], "RPBE": [6.17, -0.25, -1.34, -2.45]}, "agreement": "The functionals disagree on the sign at 300 °C, where they differ by up to 1.98 eV, or 307% of its mean size.", "by_other_methods": {"about": "Enthalpy at 298 K, partly from measurement. The gases and the solid's free atoms are in each method, in Gaussians, with rev-vdW-DF2's vibrations. The atoms condense by their elements' measured enthalpies of sublimation (CRC Handbook, 2000), and a compound forms from its elements in rev-vdW-DF2. It has no spin–orbit coupling, whose lowering of a heavy atom would put deposition further downhill. No rate or simulation uses it. Against the tabulated enthalpies of 12 reductions of gaseous halides and oxides by H₂, the mean absolute error was 0.46 eV (20% of the mean size) in ωB97M-V, 0.55 (23%) in ωB97M(2) and 0.35 (15%) in CCSD(T). So ωB97M-V missed our pass mark (0.5 eV and 15%). On the 26 reactions by which the slabs' methods were checked, the mean absolute error was 0.72 eV (21% of the mean size) in ωB97M-V, 0.85 (25%) in ωB97M(2) and 0.32 (9.4%) in CCSD(T). On the 3 that burn ligands, the mean absolute error was 1.68 eV (2.7% of the mean size) in ωB97M-V, 1.68 (2.7%) in ωB97M(2) and 0.32 (2.1%) in CCSD(T) (on the 1 that gave a value). No scored case had Rh or Ir.", "enthalpy_at_25_°C_eV": {"CCSD(T)": 6.76, "ωB97M-V": 6.75, "ωB97M(2)": 7.47}}}, "doses": [{"dose": "Ir(cod)Cp", "sum": "Ir(cod)Cp(g) → Ir(s) + CCH2CH2CCCHCHC* + CCHCHCHC* + 4 H2(g)", "steps": [{"step": "Ir(cod)Cp(g) → Ir(cod)(Cp)*", "rev-vdW-DF2": [-1.22, 0.0, 3.6, 3.6, 3.5], "r²SCAN+rVV10": [-1.56, 0.0, 3.6, 3.6, 3.5], "optB88-vdW": [-1.28, 0.0, 3.6, 3.6, 3.5], "RPBE": [0.5, 0.5, -6.6, -5.7, -4.9]}, {"step": "Ir(cod)(Cp)* → Ir(cyclo[CCHCHCHCH])(cod)* + H*", "rev-vdW-DF2": [-2.82, 0.0, 12.9, 12.8, 12.8], "r²SCAN+rVV10": [-3.14, 0.0, 13.0, 12.9, 12.9], "optB88-vdW": [-2.65, 0.01, 12.8, 12.8, 12.8], "RPBE": [-1.84, 0.04, 12.5, 12.5, 12.6], "bonds_at_the_saddle": "C–H 1.34 Å", "log10_prefactor": 12.9}, {"step": "Ir(cyclo[CCHCHCHCH])(cod)* → Ir(cod)* + cyclo[CCHCHCHCH]*", "rev-vdW-DF2": [0.53, 0.65, 6.7, 7.9, 8.7], "r²SCAN+rVV10": [0.52, 0.68, 6.4, 7.7, 8.5], "optB88-vdW": [0.52, 0.54, 7.9, 8.8, 9.5], "RPBE": [0.31, 0.46, 8.7, 9.6, 10.1], "bonds_at_the_saddle": "Ir–C 2.81 Å", "log10_prefactor": 13.6}, {"step": "Ir(cod)* → Ir(cyclo[CCH2CH2CHCHCH2CH2CH])* + H*", "rev-vdW-DF2": [-0.17, 0.68, 6.3, 7.3, 8.0], "r²SCAN+rVV10": [-0.32, 0.57, 7.5, 8.2, 8.8], "optB88-vdW": [-0.05, 0.84, 4.6, 5.8, 6.7], "RPBE": [0.31, 1.16, 1.1, 3.0, 4.3], "bonds_at_the_saddle": "C–H 1.44 Å", "log10_prefactor": 13.2}, {"step": "Ir(cyclo[CCH2CH2CHCHCH2CH2CH])* → Ir* + cyclo[CCH2CH2CHCHCH2CH2CH]*", "note": "Its top is the highest of several saddles.", "rev-vdW-DF2": [1.13, 1.83, -5.1, -1.8, 0.5], "r²SCAN+rVV10": [1.2, 1.95, -6.4, -2.9, -0.4], "optB88-vdW": [1.15, 1.72, -4.0, -0.9, 1.3], "RPBE": [1.54, 1.99, -6.8, -3.2, -0.7], "bonds_at_the_saddle": "Ir–C 2.68 Å", "log10_prefactor": 14.2}, {"step": "cyclo[CCH2CH2CHCHCH2CH2CH]* → cyclo[CCH2CH2CHCCH2CH2CH]* + H*", "rev-vdW-DF2": [-0.47, 0.14, 12.6, 12.7, 12.7], "r²SCAN+rVV10": [-0.57, 0.07, 13.0, 13.1, 13.1], "optB88-vdW": [-0.37, 0.25, 11.4, 11.7, 11.8], "RPBE": [-0.28, 0.3, 10.9, 11.2, 11.5], "bonds_at_the_saddle": "C–H 1.40 Å", "log10_prefactor": 13.9}, {"step": "cyclo[CCH2CH2CHCCH2CH2CH]* → cyclo[CCH2CH2CHCCHCH2CH]* + H*", "rev-vdW-DF2": [-0.38, 0.32, 10.5, 11.0, 11.3], "r²SCAN+rVV10": [-0.43, 0.3, 10.7, 11.1, 11.4], "optB88-vdW": [-0.33, 0.41, 9.6, 10.2, 10.7], "RPBE": [-0.3, 0.4, 9.7, 10.3, 10.7], "bonds_at_the_saddle": "C–H 1.51 Å", "log10_prefactor": 13.8}, {"step": "cyclo[CCH2CH2CHCCHCH2CH]* → cyclo[CCCH2CH2CCHCH2CH]* + H*", "rev-vdW-DF2": [-0.29, 0.32, 10.6, 11.1, 11.4], "r²SCAN+rVV10": [-0.42, 0.21, 11.7, 12.0, 12.2], "optB88-vdW": [-0.24, 0.41, 9.7, 10.3, 10.8], "RPBE": [-0.27, 10.2, 10.8, 11.2], "bonds_at_the_saddle": "C–H 1.46 Å", "log10_prefactor": 13.9}, {"step": "cyclo[CCCH2CH2CCHCH2CH]* → cyclo[CCCH2CH2CCCH2CH]* + H*", "rev-vdW-DF2": [-0.07, 0.69, 6.9, 8.0, 8.8], "r²SCAN+rVV10": [-0.18, 0.62, 7.6, 8.6, 9.3], "optB88-vdW": [-0.02, 0.77, 6.0, 7.3, 8.2], "RPBE": [-0.04, 0.74, 6.3, 7.5, 8.4], "bonds_at_the_saddle": "C–H 1.39 Å", "log10_prefactor": 14.0}, {"step": "cyclo[CCCH2CH2CCCH2CH]* → CCH2CH2CCCH2CHC*", "rev-vdW-DF2": [-0.8, 1.03, 2.8, 4.6, 5.9], "r²SCAN+rVV10": [-0.93, 1.01, 2.9, 4.7, 6.0], "optB88-vdW": [-0.78, 1.07, 2.3, 4.3, 5.6], "RPBE": [-0.93, 1.03, 2.8, 4.6, 5.9], "bonds_at_the_saddle": "C–C 1.93 Å", "log10_prefactor": 13.6}, {"step": "CCH2CH2CCCH2CHC* → CCH2CH2CCCHCHC* + H*", "rev-vdW-DF2": [0.07, 1.09, 3.6, 5.4, 6.6], "r²SCAN+rVV10": [0.11, 1.2, 2.4, 4.3, 5.7], "optB88-vdW": [0.02, 1.11, 3.4, 5.1, 6.4], "RPBE": [0.02, 1.12, 3.2, 5.0, 6.3], "bonds_at_the_saddle": "C–H 1.46 Å", "log10_prefactor": 14.9}, {"step": "cyclo[CCHCHCHCH]* → CHCHCHCHC*", "rev-vdW-DF2": [-0.77, 0.88, 4.1, 5.6, 6.8], "r²SCAN+rVV10": [-0.87, 0.86, 4.3, 5.9, 7.0], "optB88-vdW": [-0.73, 0.92, 3.6, 5.3, 6.5], "RPBE": [-0.75, 0.9, 3.9, 5.5, 6.7], "bonds_at_the_saddle": "C–C 2.00 Å", "log10_prefactor": 13.4}, {"step": "CHCHCHCHC* → CCHCHCHC* + H*", "rev-vdW-DF2": [-0.17, 0.52, 9.1, 9.9, 10.5], "r²SCAN+rVV10": [-0.21, 0.49, 9.4, 10.2, 10.7], "optB88-vdW": [-0.2, 0.55, 8.8, 9.7, 10.3], "RPBE": [-0.25, 0.49, 9.4, 10.1, 10.7], "bonds_at_the_saddle": "C–H 1.32 Å", "log10_prefactor": 14.4}, {"step": "2 H* → H2*", "times": "4", "rev-vdW-DF2": [0.96, 1.01, 4.0, 6.0, 7.3], "r²SCAN+rVV10": [1.18, 1.19, 2.2, 4.4, 6.0], "optB88-vdW": [0.88, 0.95, 4.7, 6.5, 7.8], "RPBE": [0.77, 0.93, 4.9, 6.7, 7.9], "bonds_at_the_saddle": "H–H 0.76 Å", "log10_prefactor": 14.9}, {"step": "H2* → H2(g)", "times": "4", "rev-vdW-DF2": [0.05, 0.05, 11.1, 11.0, 11.0], "r²SCAN+rVV10": [0.06, 0.06, 11.0, 10.9, 10.9], "optB88-vdW": [0.06, 0.06, 11.0, 10.9, 10.9], "RPBE": [-0.02, 0.0, 11.8, 11.6, 11.5], "log10_prefactor": 11.4}, {"step": "Ir* → Ir(s)", "reaction_energy_eV": {"rev-vdW-DF2": -1.83, "r²SCAN+rVV10": -1.93, "optB88-vdW": -1.73, "RPBE": -1.72}}]}, {"dose": "chd", "sum": "2 chd(g) + CCH2CH2CCCHCHC* + CCHCHCHC* → 3 C6H6(g) + 7/2 C2H2(g)", "steps": [{"step": "chd(g) → chd*", "times": "2", "rev-vdW-DF2": [-2.53, 0.0, 5.0, 4.9, 4.9], "r²SCAN+rVV10": [-2.96, 0.0, 5.0, 4.9, 4.9], "optB88-vdW": [-2.38, 0.0, 5.0, 4.9, 4.9], "RPBE": [-0.81, 0.0, 5.0, 4.9, 4.9]}, {"step": "CCH2CH2CCCHCHC* → CCH2CH2C* + CCHCHC*", "rev-vdW-DF2": [-0.35, 1.54, -2.4, 0.3, 2.3], "r²SCAN+rVV10": [-0.51, 1.61, -3.2, -0.3, 1.7], "optB88-vdW": [-0.17, 1.6, -3.1, -0.3, 1.8], "RPBE": [-0.23, 1.59, -3.0, -0.1, 1.9], "bonds_at_the_saddle": "C–C 1.94 Å", "log10_prefactor": 13.9}, {"step": "chd* → cyclo[CH2CHCHCHCHCH]* + H*", "times": "2", "rev-vdW-DF2": [-0.48, 0.44, 9.2, 9.8, 10.3], "r²SCAN+rVV10": [-0.6, 0.4, 9.6, 10.2, 10.6], "optB88-vdW": [-0.42, 0.53, 8.2, 9.0, 9.6], "RPBE": [-0.35, 0.56, 7.9, 8.8, 9.4], "bonds_at_the_saddle": "C–H 1.48 Å", "log10_prefactor": 13.7}, {"step": "cyclo[CH2CHCHCHCHCH]* → C6H6* + H*", "times": "2", "rev-vdW-DF2": [-0.47, 0.44, 9.3, 9.9, 10.4], "r²SCAN+rVV10": [-0.54, 0.41, 9.6, 10.2, 10.6], "optB88-vdW": [-0.41, 0.54, 8.2, 9.0, 9.6], "RPBE": [-0.35, 0.55, 8.1, 9.0, 9.6], "bonds_at_the_saddle": "C–H 1.50 Å", "log10_prefactor": 13.8}, {"step": "CCH2CH2C* → CCH2CHC* + H*", "rev-vdW-DF2": [0.28, 0.99, 3.7, 5.4, 6.5], "r²SCAN+rVV10": [0.16, 0.93, 4.4, 5.9, 6.9], "optB88-vdW": [0.35, 1.08, 2.8, 4.6, 5.9], "RPBE": [0.43, 1.15, 2.1, 4.0, 5.3], "bonds_at_the_saddle": "C–H 1.63 Å", "log10_prefactor": 14.1}, {"step": "CCH2CHC* → CCHCHC* + H*", "rev-vdW-DF2": [-0.14, 0.8, 5.8, 7.1, 8.0], "r²SCAN+rVV10": [-0.23, 0.75, 6.4, 7.6, 8.4], "optB88-vdW": [-0.08, 0.9, 4.8, 6.2, 7.3], "RPBE": [-0.02, 0.93, 4.5, 6.0, 7.0], "bonds_at_the_saddle": "C–H 1.47 Å", "log10_prefactor": 14.1}, {"step": "C6H6* → C6H6(g)", "times": "3", "rev-vdW-DF2": [2.29, 2.29, -6.0, -1.8, 1.1], "r²SCAN+rVV10": [2.73, 2.73, -10.8, -5.8, -2.3], "optB88-vdW": [2.04, 2.04, -3.4, 0.3, 2.9], "RPBE": [0.5, 0.5, 13.0, 13.1, 13.1], "log10_prefactor": 18.3}, {"step": "CCHCHC* + H* → CHCHCHC*", "times": "2", "rev-vdW-DF2": [0.28, 0.6, 6.7, 7.8, 8.5], "r²SCAN+rVV10": [0.63, 6.4, 7.5, 8.3], "optB88-vdW": [0.21, 0.64, 6.3, 7.4, 8.2], "RPBE": [0.22, 0.61, 6.5, 7.7, 8.4], "bonds_at_the_saddle": "C–H 1.46 Å", "log10_prefactor": 13.0}, {"step": "CHCHCHC* → CHCHC* + CH*", "times": "2", "rev-vdW-DF2": [-0.22, 0.89, 4.4, 6.0, 7.1], "r²SCAN+rVV10": [-0.3, 0.92, 4.0, 5.7, 6.8], "optB88-vdW": [-0.18, 0.94, 3.8, 5.5, 6.7], "RPBE": [-0.19, 0.93, 3.9, 5.6, 6.7], "bonds_at_the_saddle": "C–C 1.95 Å", "log10_prefactor": 13.7}, {"step": "CHCHC* → CHC* + CH*", "times": "2", "rev-vdW-DF2": [0.0, 1.27, 0.6, 2.9, 4.5], "r²SCAN+rVV10": [-0.08, 1.32, 0.2, 2.5, 4.1], "optB88-vdW": [0.05, 1.3, 0.4, 2.7, 4.3], "RPBE": [0.01, 1.29, 0.5, 2.8, 4.4], "bonds_at_the_saddle": "C–C 2.00 Å", "log10_prefactor": 14.1}, {"step": "CH* → C* + H*", "rev-vdW-DF2": [0.47, 1.1, 2.6, 4.5, 5.8], "r²SCAN+rVV10": [0.37, 1.05, 3.2, 4.9, 6.2], "optB88-vdW": [0.5, 1.17, 1.9, 3.9, 5.3], "RPBE": [0.54, 1.17, 1.9, 3.9, 5.3], "bonds_at_the_saddle": "C–H 1.53 Å", "log10_prefactor": 14.2}, {"step": "CCHCHCHC* + C* → CCHCHCHCC*", "rev-vdW-DF2": [0.56, 1.46, -2.6, 0.1, 2.0], "r²SCAN+rVV10": [0.75, 1.67, -4.9, -1.8, 0.4], "optB88-vdW": [0.4, 1.4, -1.9, 0.6, 2.5], "RPBE": [0.23, 1.27, -0.5, 1.8, 3.5], "bonds_at_the_saddle": "C–C 1.92 Å", "log10_prefactor": 12.9}, {"step": "CCHCHCHCC* + H* → CCHCHCHCHC*", "rev-vdW-DF2": [-0.47, 1.11, 1.5, 3.5, 4.9], "r²SCAN+rVV10": [-0.55, 1.19, 0.6, 2.8, 4.3], "optB88-vdW": [-0.34, 1.16, 0.9, 3.0, 4.5], "RPBE": [-0.12, 1.16, 0.9, 3.0, 4.5], "bonds_at_the_saddle": "C–H 1.41 Å", "log10_prefactor": 13.2}, {"step": "CCHCHCHCHC* → cyclo[CCCHCHCHCH]*", "rev-vdW-DF2": [0.6, 1.6, -2.3, 0.7, 2.8], "r²SCAN+rVV10": [0.85, 1.89, -5.4, -1.9, 0.7], "optB88-vdW": [1.44, -0.6, 2.1, 4.1], "RPBE": [0.09, 1.12, 2.7, 4.9, 6.4], "bonds_at_the_saddle": "C–C 1.85 Å", "log10_prefactor": 14.8}, {"step": "cyclo[CCCHCHCHCH]* + H* → cyclo[CCHCHCHCHCH]*", "rev-vdW-DF2": [-0.26, 0.75, 4.1, 5.6, 6.6], "r²SCAN+rVV10": [-0.37, 0.8, 3.6, 5.1, 6.2], "optB88-vdW": [-0.09, 0.75, 4.1, 5.6, 6.6], "RPBE": [0.25, 0.76, 4.0, 5.5, 6.5], "bonds_at_the_saddle": "C–H 1.23 Å", "log10_prefactor": 12.2}, {"step": "cyclo[CCHCHCHCHCH]* + H* → C6H6*", "rev-vdW-DF2": [-0.56, 0.64, 6.4, 7.6, 8.4], "r²SCAN+rVV10": [-0.47, 0.69, 5.9, 7.1, 8.0], "optB88-vdW": [-0.62, 0.67, 6.1, 7.3, 8.2], "RPBE": [-0.6, 0.66, 6.2, 7.4, 8.2], "bonds_at_the_saddle": "C–H 1.58 Å", "log10_prefactor": 13.2}, {"step": "CHC* + H* → C2H2*", "times": "2", "rev-vdW-DF2": [-0.56, 0.78, 5.0, 6.4, 7.4], "r²SCAN+rVV10": [-0.46, 0.82, 4.5, 6.0, 7.1], "optB88-vdW": [-0.61, 0.83, 4.4, 5.9, 7.0], "RPBE": [-0.61, 0.81, 4.7, 6.1, 7.1], "bonds_at_the_saddle": "C–H 1.48 Å", "log10_prefactor": 13.2}, {"step": "2 CH* → C2H2*", "times": "3/2", "rev-vdW-DF2": [0.63, 1.26, -0.6, 1.8, 3.5], "r²SCAN+rVV10": [0.71, 1.31, -1.2, 1.3, 3.0], "optB88-vdW": [0.56, 1.23, -0.3, 2.0, 3.6], "RPBE": [0.58, 1.23, -0.3, 2.0, 3.6], "bonds_at_the_saddle": "C–C 2.33 Å", "log10_prefactor": 12.9}, {"step": "C2H2* → C2H2(g)", "times": "7/2", "rev-vdW-DF2": [3.06, 3.06, -14.7, -9.2, -5.3], "r²SCAN+rVV10": [3.38, 3.38, -18.1, -12.0, -7.7], "optB88-vdW": [2.89, 2.89, -13.0, -7.7, -4.0], "RPBE": [2.31, 2.31, -6.8, -2.6, 0.3], "log10_prefactor": 17.7}]}]}, "competing_reactions": {"fastest_steps_of_each_reactant_and_ligand": {"Ir(cod)(Cp)*": [{"step": "Ir(cod)(Cp)* → Ir(cyclo[CCHCHCHCH])(cod)* + H*", "values": "as above"}, {"step": "Ir(cod)(Cp)* → Ir(cyclo[CCH2CH2CHCHCH2CH2CH])(Cp)* + H*", "rev-vdW-DF2": [-2.67, 9.7, 10.1, 10.4], "r²SCAN+rVV10": [-3.0, 0.2, 11.5, 11.6, 11.6], "optB88-vdW": [-2.5, 0.62, 7.0, 7.9, 8.5], "RPBE": [-1.42, 1.46, -2.0, 0.5, 2.2], "bonds_at_the_saddle": "C–H 1.35 Å", "log10_prefactor": 13.3}, {"step": "Ir(cod)(Cp)* → Ir(cod)Cp(g)", "rev-vdW-DF2": [1.22, 1.22, 4.9, 7.2, 8.8], "r²SCAN+rVV10": [1.56, 1.56, 1.3, 4.2, 6.2], "optB88-vdW": [1.28, 1.28, 4.2, 6.6, 8.3], "RPBE": [-0.5, 0.0, 13.0, 13.1, 13.1], "log10_prefactor": 17.9}], "chd*": [{"step": "chd* → cyclo[CH2CHCHCHCHCH]* + H*", "values": "as above"}, {"step": "chd* → chd(g)", "rev-vdW-DF2": [2.53, 2.53, -7.9, -3.2, 0.0], "r²SCAN+rVV10": [2.96, 2.96, -12.5, -7.0, -3.3], "optB88-vdW": [2.38, 2.38, -6.3, -1.9, 1.1], "RPBE": [0.81, 0.81, 10.5, 11.9, 12.9], "log10_prefactor": 19.0}], "cod*": [{"step": "cod* → cyclo[CCH2CH2CHCHCH2CH2CH]* + H*", "rev-vdW-DF2": [-0.43, 0.13, 12.6, 12.6, 12.6], "r²SCAN+rVV10": [-0.46, 0.09, 13.0, 12.9, 12.9], "optB88-vdW": [-0.35, 0.25, 11.3, 11.5, 11.7], "RPBE": [-0.35, 0.22, 11.5, 11.8, 11.9], "bonds_at_the_saddle": "C–H 1.46 Å", "log10_prefactor": 13.7}, {"step": "cod* → cod(g)", "rev-vdW-DF2": [2.07, 2.07, -2.9, 0.9, 3.6], "r²SCAN+rVV10": [2.54, 2.54, -7.9, -3.2, 0.1], "optB88-vdW": [1.95, 1.95, -1.6, 2.0, 4.5], "RPBE": [-0.05, 0.0, 13.0, 13.1, 13.1], "log10_prefactor": 19.2}], "(Cp)*": [{"step": "(Cp)* → cyclo[CCHCHCHCH]* + H*", "rev-vdW-DF2": [0.6, 1.15, 2.8, 4.7, 6.0], "r²SCAN+rVV10": [0.56, 1.15, 2.8, 4.7, 6.0], "optB88-vdW": [0.66, 1.21, 2.1, 4.1, 5.6], "RPBE": [0.68, 1.21, 2.2, 4.2, 5.6], "bonds_at_the_saddle": "C–H 1.57 Å", "log10_prefactor": 14.8}, {"step": "(Cp)* → CHCHCHCHCH*", "rev-vdW-DF2": [0.11, 1.13, 1.6, 3.7, 5.1], "r²SCAN+rVV10": [0.09, 1.17, 1.3, 3.4, 4.8], "optB88-vdW": [0.15, 1.19, 1.0, 3.2, 4.7], "RPBE": [0.19, 1.21, 0.9, 3.0, 4.5], "bonds_at_the_saddle": "C–C 2.02 Å", "log10_prefactor": 13.6}]}, "the_precursor_alone": {"about": "One dose and purge of the precursor on the clean face at 400 °C, in rev-vdW-DF2's simulation.", "gases_given_off_less_taken_up_per_nm2": {"H2(g)": 7.1, "Ir(cod)Cp(g)": -1.4}, "left_on_each_nm2": {"CCHCHC*": 2.6, "CCHCHCHC*": 1.4, "CCH2CH2CCCHCHC*": 0.14}, "one_of_its_routes": "Ir(cod)Cp(g) → Ir(s) + CCHCHCHC* + 2 CCHCHC* + 5 H2(g)", "steps": [{"step": "Ir(cod)Cp(g) → Ir(cod)(Cp)*", "values": "as above"}, {"step": "Ir(cod)(Cp)* → Ir(cyclo[CCHCHCHCH])(cod)* + H*", "values": "as above"}, {"step": "Ir(cyclo[CCHCHCHCH])(cod)* → Ir(cod)* + cyclo[CCHCHCHCH]*", "values": "as above"}, {"step": "Ir(cod)* → Ir(cyclo[CCH2CH2CHCHCH2CH2CH])* + H*", "values": "as above"}, {"step": "Ir(cyclo[CCH2CH2CHCHCH2CH2CH])* → Ir* + cyclo[CCH2CH2CHCHCH2CH2CH]*", "values": "as above"}, {"step": "cyclo[CCH2CH2CHCHCH2CH2CH]* → cyclo[CCH2CH2CHCCH2CH2CH]* + H*", "values": "as above"}, {"step": "cyclo[CCH2CH2CHCCH2CH2CH]* → cyclo[CCH2CH2CHCCHCH2CH]* + H*", "values": "as above"}, {"step": "cyclo[CCH2CH2CHCCHCH2CH]* → cyclo[CCCH2CH2CCHCH2CH]* + H*", "values": "as above"}, {"step": "cyclo[CCCH2CH2CCHCH2CH]* → cyclo[CCCH2CH2CCCH2CH]* + H*", "values": "as above"}, {"step": "cyclo[CCCH2CH2CCCH2CH]* → CCH2CH2CCCH2CHC*", "values": "as above"}, {"step": "CCH2CH2CCCH2CHC* → CCH2CH2CCCHCHC* + H*", "values": "as above"}, {"step": "CCH2CH2CCCHCHC* → CCH2CH2C* + CCHCHC*", "values": "as above"}, {"step": "cyclo[CCHCHCHCH]* → CHCHCHCHC*", "values": "as above"}, {"step": "CHCHCHCHC* → CCHCHCHC* + H*", "values": "as above"}, {"step": "CCH2CH2C* → CCH2CHC* + H*", "values": "as above"}, {"step": "CCH2CHC* → CCHCHC* + H*", "values": "as above"}, {"step": "2 H* → H2*", "times": "5", "values": "as above"}, {"step": "H2* → H2(g)", "times": "5", "values": "as above"}, {"step": "Ir* → Ir(s)", "values": "as above"}]}, "by_thermodynamics": {"about": "Each reactant's most favourable overall reaction by itself or with the film, whatever its rate, among the calculated solids and this network's gases, by rev-vdW-DF2's free energy at 300 °C.", "Ir(cod)Cp": {"reaction": "Ir(cod)Cp(g) → Ir(s) + 35/4 C(s) + 17/4 CH4(g)", "electronic energy, and free energy at 200, 300 and 400 °C with each gas at 1 bar, in eV": {"rev-vdW-DF2": [-5.72, -8.02, -8.45, -8.87], "r²SCAN+rVV10": [-5.9, -8.21, -8.64, -9.05], "optB88-vdW": [-5.9, -8.2, -8.63, -9.05], "RPBE": [-4.98, -7.28, -7.71, -8.12]}, "agreement": "The functionals agree on the sign at 300 °C, where they differ by up to 0.93 eV, or 11% of its mean size."}, "chd": {"reaction": "chd(g) → 4 C(s) + 2 CH4(g)", "electronic energy, and free energy at 200, 300 and 400 °C with each gas at 1 bar, in eV": {"rev-vdW-DF2": [-2.61, -3.19, -3.29, -3.38], "r²SCAN+rVV10": [-2.76, -3.33, -3.44, -3.53], "optB88-vdW": [-2.65, -3.22, -3.32, -3.42], "RPBE": [-2.14, -2.71, -2.81, -2.91]}, "agreement": "The functionals agree on the sign at 300 °C, where they differ by up to 0.63 eV, or 20% of its mean size."}}, "decomposition_in_the_gas": {"method": "Single points in Gaussian bases in our DFT code, on PBE0-D3(BJ) structures, for the single steps that a search with the learned potential OrbMol-v2 found likeliest. Saddles have transition-state theory's rates, and bonds that break without one a ceiling, from rejoining at every collision. The rates are for 10 Pa of the vapour in 100 Pa of N2, and are forward ones alone, so less is lost where the products rejoin. Surfaces, chains and routes of several steps aren't counted, and can be far faster. Against 5 measured rates of silanes' and aluminium alkyls' eliminations at high pressure, the rates were off by a mean factor of 18.1 in ωB97M-V, 19.8 in PBE0-D3(BJ) and 86.0 in r²SCAN-D4. As free-energy barriers, in ωB97M-V, 8 differences between them of over 0.2 eV (0.68 on average) were 29% off, and 100% had the right sign. So ωB97M-V missed our pass mark (tenfold, with differences under 50% off and 85% right in sign). No transition metal's rate was checked, nor the slowing at low pressure. These rates aren't in the simulation.", "Ir(cod)Cp": {"fastest_at_400_°C": "Ir(cod)Cp → Ir(cyclo[CH2CH2CHCHCH2CHCHCH])Cp + H", "doubts": ["A cyclic diene can pass its hydrogens to the metal and on to another ligand, or lose them as H2, in several steps, which the total lacks."], "log10 of a ceiling on the calculated channels' forward rate per second at 200, 300 and 400 °C": {"ωB97M-V": [-25.0, -17.6, -12.3], "PBE0-D3(BJ)": [-23.2, -16.1, -11.0], "r²SCAN-D4": [-22.3, -15.3, -10.4], "ωB97M(2)": [-25.1, -17.7, -12.4]}}, "chd": {"fastest_at_400_°C": "chd → cyclo[CH2CHCHCHCHCH] + H", "doubts": ["A molecule with a ring or a multiple bond often falls apart fastest by a shift of hydrogen, a retro-ene step or its ring's opening, which the total lacks."], "log10 of a ceiling on the calculated channels' forward rate per second at 200, 300 and 400 °C": {"ωB97M-V": [-17.9, -11.9, -7.6], "PBE0-D3(BJ)": [-15.8, -10.2, -6.2], "r²SCAN-D4": [-14.8, -9.3, -5.4], "ωB97M(2)": [-18.4, -12.3, -7.9], "CCSD(T)": [-18.5, -12.3, -8.0]}}}}, "simulated_growth": {"about": "Simulated every 25 °C. Growth is the metal's atoms a nm² in the last cycle, and counts from 0.15. It's unlimited, as in chemical vapour deposition, if it's over 30 or if a dose of the precursor by itself still deposits over a quarter as much after 200 to 1,900 s of it, on the shared steps, which lack any traps or routes that this cycle's add. That deposit may then still be changing, by tenfold or more. What one reactant deposits otherwise is named at about that share, and etching is a net loss of the metal. Such rates assume an endless supply of gas. Self-limited growth needn't be saturated, since the cycle may clear the residues that stop a reactant by itself. A window is where growth is self-limited, the metal's share of the deposit is within 9 at.% of the film's, the precursor doesn't go on depositing with its residues, and no foreign solid is named. One is named only if it's favoured at the end of every dose (in unlimited growth, of the precursor's), among the elements and the incomplete set of compounds, nearly all binary, that were calculated. The face also has to hold over one atom a nm² of each of its foreign elements, even if only in whole ligands, so a solid may be favoured within a window too. Of several, the one that gains most for each of its atoms is named, though another may be more stable. All four functionals put every checked deposition from a halide, a carbonyl or RuO4 too far uphill, by about half of its enthalpy's mean size, so a lack of growth, or etching, may be false even where they agree.", "doubt": "The precursor's carbon has no sink in the model's main runs, so any that stays shuts the face, and limits the growth by assumption. A lack of deposition by the precursor alone, or a window's upper end, is therefore no sign that it's stable. In the other limit, if its carbon can also become graphite with no barrier, which may be too easy, the precursor alone first goes on depositing at 450 °C in rev-vdW-DF2. Only bare C atoms and chains become graphite, so any other fragments can jam the face, and delay that by over 100 K.", "rev-vdW-DF2": {"outcomes": {"50 to 225 °C": "no growth of Ir", "250 to 650 °C": "no growth of Ir, with solid C favoured"}, "°C": [100, 150, 200, 250, 300, 350, 400], "Ir in a cycle": [0, 0, 0, 0.0061, 0, 0, 0], "Ir from the precursor alone, with no sink for its carbon": [0, 0, 0, 0.0053, 0.0059, 0, 0], "Ir from the precursor alone, if its residues can form solids, and its carbon graphite, with no barrier": [0, 0, 0, 0.0053, 0.0059, 0, 0], "C left in broken ligands by its first dose": [8.3, 8.4, 8.6, 11, 17, 19, 19], "at_400_°C_where_the_cycles_give_no_growth": {"left_on_each_nm2": {"CCHCHC*": 3.1, "CCHCHCHCC*": 1.2}, "most_limiting_step": "chd* → cyclo[CH2CHCHCHCHCH]* + H*, in the dose and purge of chd. Its barrier on the bare face is 0.44 eV. Made ten times faster both ways, it raises the growth a few cycles later from 6.3e-05 to 0.00011, the most of 3 tried that pile up no residue. Over the last 20 of 200 more cycles the mean growth is 0.00017 with that haste, and 6.3e-05 without."}}, "r²SCAN+rVV10": {"outcomes": {"50 to 275 °C": "no growth of Ir", "300 to 650 °C": "no growth of Ir, with solid C favoured"}, "°C": [100, 150, 200, 250, 300, 350, 400], "Ir in a cycle": [0, 0, 0, 0, 0.0086, 0, 0], "Ir from the precursor alone, with no sink for its carbon": [0, 0, 0, 0, 0.0072, 0, 0], "Ir from the precursor alone, if its residues can form solids, and its carbon graphite, with no barrier": [0, 0, 0, 0, 0.0072, 0, 0], "C left in broken ligands by its first dose": [8.4, 8.5, 8.6, 11, 19, 20, 20], "at_400_°C_where_the_cycles_give_no_growth": {"left_on_each_nm2": {"CCHCHC*": 2.3, "CCHCHCHC*": 1.4, "CCH2CH2CCCHCHC*": 0.38, "CCHCHCHCC*": 0.085}}}, "optB88-vdW": {"outcomes": {"50 to 100 °C": "no growth of Ir", "125 to 175 °C": "no growth of Ir, with solid C favoured", "200 °C": "no growth of Ir", "225 to 650 °C": "no growth of Ir, with solid C favoured"}, "°C": [100, 150, 200, 250, 300, 350, 400], "Ir in a cycle": [0, 0, 0, 0, 0, 0, 0], "Ir from the precursor alone, with no sink for its carbon": [0, 0, 0, 0.013, 0, 0, 0], "Ir from the precursor alone, if its residues can form solids, and its carbon graphite, with no barrier": [0, 0, 0, 0.013, 0, 0, 0], "where_the_layer_swings_from_cycle_to_cycle_so_that_the_last_ones'_mean_is_given": "500 °C", "C left in broken ligands by its first dose": [8.3, 8.3, 8.4, 9.4, 16, 19, 21], "at_400_°C_where_the_cycles_give_no_growth": {"left_on_each_nm2": {"CCHCHC*": 2.3, "CCHCHCHCC*": 0.89, "CCHCHCHC*": 0.51, "CCH2CH2CCCHCHC*": 0.49}}}, "RPBE": {"outcomes": {"50 to 575 °C": "no growth of Ir", "600 to 650 °C": "no growth of Ir, with solid C favoured"}, "°C": [100, 150, 200, 250, 300, 350, 400], "Ir in a cycle": [0, 0, 0, 0, 0, 0, 0], "Ir from the precursor alone, with no sink for its carbon": [0, 0, 0, 0, 0, 0, 0], "Ir from the precursor alone, if its residues can form solids, and its carbon graphite, with no barrier": [0, 0, 0, 0, 0, 0, 0], "C left in broken ligands by its first dose": [0, 0, 0, 0, 0, 0, 0], "at_400_°C_where_the_cycles_give_no_growth": {"left_on_each_nm2": {"C*": 0.11}, "most_limiting_step": "Ir(cod)(Cp)* → Ir(cyclo[CCHCHCHCH])(cod)* + H*, in the dose and purge of Ir(cod)Cp. Its barrier on the bare face is 0.04 eV. Made ten times faster both ways, it raises the growth a few cycles later from 6.7e-05 to 0.00023, the most of 31 tried that pile up no residue. Over the last 20 of 200 more cycles the mean growth is 0.00018 with that haste, and 6.1e-05 without."}}, "rev-vdW-DF2, if every adsorbate crowds every other": {"50 to 300 °C": "no growth of Ir", "325 to 600 °C": "no growth of Ir, with solid C favoured", "625 to 650 °C": "unlimited growth, with solid C favoured"}}, "one_simulated_cycle": {"about": "Cycle 100 of rev-vdW-DF2's simulation at 400 °C, on each nm². Only the largest amounts are given.", "doses": [{"dose": "Ir(cod)Cp", "gases_given_off_less_taken_up": {}, "left_after_its_purge": {"CCHCHC*": 3.1, "CCHCHCHCC*": 1.2}}, {"dose": "chd", "gases_given_off_less_taken_up": {"chd(g)": -14, "C6H6(g)": 14, "H2(g)": 14}, "left_after_its_purge": {"CCHCHC*": 3.1, "CCHCHCHCC*": 1.2}}]}, "simulated_window_up_to_400_°C": {"rev-vdW-DF2": "none", "r²SCAN+rVV10": "none", "optB88-vdW": "none", "RPBE": "none", "agreement": "No functional has one.", "rev-vdW-DF2, if every adsorbate crowds every other": "none"}}